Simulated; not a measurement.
{"formula": "SnGeS3", "space_group": "P2_1/c", "property": "the band gap in the modified Becke–Johnson potential, a semilocal stand-in for a hybrid", "method": {"name": "the mBJ potential, starting from the crystal as relaxed in r²SCAN+rVV10", "program": "VASP 6.6.1", "run_in": "mBJ", "in_general": "Tran and Blaha's potential (2009) is made for gaps. It is self-consistent on the ground state's structure and magnetic order, without spin–orbit coupling. In our tests against measured gaps, it erred by 0.2 eV without bias for 29 common s–p semiconductors, where r²SCAN was 0.55 too low. mBJ averaged 0.7 too low for wide-gap insulators, 0.4 for empty d shells and 1.3 for copper(I). Open d shells can be far off. VASP gives the potential and its levels, and our own scripts find the band edges.", "caveats": ["The authors of mBJ fitted its two parameters to the measured band gaps of 23 solids, and this crystal may have been among them."]}, "values": {"band_gap_in_mBJ_in_eV": 1.92, "excess_of_the_least_direct_gap_over_the_band_gap_in_mBJ_in_eV": 0.2}, "structure": {"cell": {"a": 7.312, "b": 10.14, "c": 6.849, "beta": 105.2}, "sites": [["Sn", "4e", 0.1234, 0.0802, 0.2743], ["Ge", "4e", 0.3177, 0.7093, 0.4966], ["S", "4e", 0.0529, 0.6769, 0.9196], ["S", "4e", 0.2225, 0.5054, 0.415], ["S", "4e", 0.4907, 0.2159, 0.6873]], "relaxed_in": "r²SCAN+rVV10", "starting_structure": "a measured one from the Crystallography Open Database"}, "notes_on_the_results": {"notes": ["Band gap in mBJ, by VASP, on the structure that r²SCAN+rVV10 gave: 1.92 eV, indirect, from the zone-boundary point k = (0.5, 0, 0) to Γ. The least direct gap is 2.12 eV, at a point near k = (0.29, 0, 0.02). Here k is in the reciprocal axes of the conventional cell.", "The potential's strength c, which follows from the cell's mean of |∇ρ|/ρ, is 1.25. Becke and Johnson's own potential has c = 1.", "Band gap in r²SCAN+rVV10 itself, by our DFT code in the ground state: 1.64 eV, indirect, from the zone-boundary point k = (0.5, 0, 0) to Γ."]}, "run_times": {"this_calculation": ["VASP, mBJ ground state and band-edge search (20 atoms, 20 k-points): 20 min on 16 vCPUs (AMD EPYC)."]}}